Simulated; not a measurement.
{"formula": "PtHg2", "space_group": "P4/mmm", "property": "relaxed structure and ground state", "method": {"name": "SCAN", "program": "VASP 6.6.1", "in_general": "The crystal is relaxed with density functional theory in VASP, a plane-wave PAW code, using SCAN, a meta-GGA functional, with spin. DFT starts from a learned potential's guess (PET-MAD or PET-OMat) where that lies near the starting structure, and from the starting structure too where the guess goes far. A few collinear magnetic orders are tried wherever a moment survives, and the relaxation keeps the starting symmetry unless such an order lowers it. All this is at 0 K, for perfectly ordered crystals, without zero-point energy, spin–orbit coupling, a Hubbard U or long-range dispersion forces. VASP gives the energies, forces and stresses, and our own optimiser moves the atoms and the cell, with the stress corrected for the finite cutoff."}, "values": {"volume_Å3_per_atom": 21.88, "density_g_per_cm3": 15.09, "formation_energy_eV_per_atom": -0.067, "band_gap_eV": 0.0, "magnetic_order": "none"}, "structure": {"cell": {"a": 4.736, "c": 2.925}, "sites": [["Pt", "1a", 0, 0, 0], ["Hg", "2e", 0, 0.5, 0.5]], "relaxed_in": "SCAN", "starting_structure": "a measured one from the Crystallography Open Database", "before_relaxation": {"space_group": "P4/mmm", "cell": {"a": 4.687, "c": 2.913}, "sites": [["Pt", "1a", 0, 0, 0], ["Hg", "2e", 0, 0.5, 0.5]]}}, "measured": ["Measured at an unlisted temperature: a = 4.687 Å and c = 2.913 Å (Monatshefte für Chemie 84, 211, 1953; COD 1523216). The relaxed volume is 2.5% larger."], "notes_on_the_results": {"notes": ["Relaxed PtHg₂: space group P4/mmm, 3 atoms in the primitive cell, 21.88 Å³ per atom, 15.09 g/cm³", "Neighbours: Pt has 8 Hg at 2.78 Å and 2 Pt at 2.93 Å. Hg has 4 Pt at 2.78 Å and 6 Hg (2 at 2.93 and 4 at 3.35 Å).", "Formation energy: −0.067 eV per atom, from fcc Pt (space group Fm-3m, ferromagnetic in SCAN, unlike the real metal) and simple cubic Hg (space group Pm-3m; SCAN puts this form 1 meV per atom lower than α-Hg).", "Magnetism: no moments. No lower state came from starting with parallel spins.", "Band gap (SCAN): none, so it is a metal. The density of states at the Fermi level, averaged over about 0.1 eV, is 0.30 per eV per atom."]}, "run_times": {"this_calculation": ["VASP, SCAN single point, 3 runs (3 atoms, light settings): from 34 s (72 k-points, spin-polarised) to 74 s (350 k-points, spin-polarised) on 4 vCPUs (AMD EPYC), summing to 2.4 min.", "The learned potential PET-OMat, finite-difference Hessian to precondition DFT's relaxation, 2 runs (3 atoms): 7 to 10 s each on 4 vCPUs (Intel Xeon).", "VASP, SCAN relaxation (3 atoms, 300 k-points, 4 steps): 2.5 min on 4 vCPUs (AMD EPYC).", "VASP, SCAN relaxation (3 atoms, 1,664 k-points, 3 steps): 2.5 min on 16 vCPUs (Intel Xeon).", "VASP, SCAN single point with band energies (3 atoms, 648 k-points, bands at 165 k-points): 2.7 min on 4 vCPUs (AMD EPYC).", "Together these used 71 vCPU-minutes."]}}